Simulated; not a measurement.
{"step": "MoH2(Cp)* → MoH2* + (Cp)*", "abbreviations": {"Cp": "cyclopentadienyl, C5H5"}, "face": "Mo₃Si(110)", "about": "Part of a network of reactions for the thermal atomic layer deposition of Mo3Si on itself. The slab was cut from the crystal at rev-vdW-DF2's lattice (a = 4.891 Å), and is 6.7 Å thick, with its lowest 44% of atoms held and Si outermost. In rev-vdW-DF2 it had the lowest surface energy of 15 endings of 5 low-index faces that aren't polar, each in its smallest cell, at chemical potentials midway between those of the film's equilibria with its two neighbouring solids. In rev-vdW-DF2's tests of this slab with Cl, CO and an adatom, a finer k-mesh than the energies' moved an energy of adsorption by up to 0.008 eV (0.5%), a wider cell (where the site was the same) by 0.005 eV (0.3%), and more held layers by 0.05 eV (3.1%), where the percentages are of those energies' mean size.", "method": "Plane-wave PAW DFT in our DFT code. rev-vdW-DF2 made the structures and vibrations, from starts that learned potentials proposed, and r²SCAN+rVV10, optB88-vdW and RPBE are single points on those structures. optB88-vdW is close kin to rev-vdW-DF2, so their agreement shows little, and RPBE has no dispersion, so it binds large fragments too weakly. A star marks what is adsorbed. Each fragment is alone in its cell on a clean face, where a film that grows is crowded and rough. Energies are electronic, with no zero-point energy unless they say so. The slab is Mo48Si24, with its lowest 32 atoms held, in a cell of 1.35 nm² by 22.5 Å, with a dipole correction. Its k-mesh is 2×2 shifted for structures and 3×3 shifted for energies, which are extrapolated from a Gaussian smearing of 0.2 eV. Each energy had a search for lower electronic states. rev-vdW-DF2's also tested for a magnet, and the other methods have spin only where it found one. Wavenumbers are with the slab held still, so by the reduced mass the stretch of a bond to one of its atoms is too low, by up to about half where that atom is much the lighter. Reactants and products are each at their lowest found, and apart, from runs that aren't among those timed here. Atoms count as bonded within 1.22 times the sum of their covalent radii plus 0.1 Å, and hollows of different stacking aren't told apart.", "search": "The learned potential PET-MAD began 32 scans, and refined the lowest, which it also tried at 24 other places. Another learned potential climbed from 32 copies of the lowest tops. DFT tried 3 of the lowest paths, and a lower one may exist. Moves between sites and conformers are taken to be faster than the step. One calculator jumped between all these structures, which is the likely cause of any warning on its trajectory's energy.", "known_errors": ["Against 15 barriers of small molecules on Ru, Rh, Ir and NiAl, derived from measurements (three are those of functionals that match molecular beams, one of them RPBE), the mean absolute error was 0.41 eV (46% of the mean size) in rev-vdW-DF2, 0.50 (55%) in r²SCAN+rVV10, 0.35 (39%) in optB88-vdW and 0.16 (18%) in RPBE. On average rev-vdW-DF2 put the 7 from the gas 0.56 eV (77%) too low, the 5 splittings on the surface 0.29 eV (31%) too low and the 3 recombinations 0.28 eV (22%) too high. In rev-vdW-DF2, 29 differences between them of over 0.2 eV (0.87 on average) were 58% off, and 86% had the right sign. So rev-vdW-DF2 missed our pass mark (0.2 eV and 25%, with differences under 50% off and 85% right in sign). RPBE met it. Trends between faces are barely tested. No measured case had a halogen, a precursor or a large ligand, or was on Mo or a silicide.", "In all 26 whole reactions that were checked against tabulated enthalpies (of metal halides, carbonyls and RuO₄), all four methods put the way from the gaseous precursor to the film too far uphill, by a mean 1.6 to 1.9 eV a molecule (47% to 57% of the mean size). Their spread doesn't show this error, and how it's shared among the steps is unknown.", "A random 162 steps were searched again on PET-MAD alone, about three times as hard and from another seed. In rev-vdW-DF2 its top was over 0.1 eV lower (about 14% of a typical barrier) in 24, and that much higher in 11. Only 10 of the lower ones were converged saddles that lead to the products, and those were at most 0.5 eV lower.", "As a test of the program alone, VASP made r²SCAN+rVV10 single points on the same structures for 1099 steps of smaller fragments without spin. Its barriers differed from our DFT code's by a mean 0.004 eV (0.6% of their mean size), and by at most 0.03."], "outcome": "The top is a saddle that was converged on DFT's forces, with a negative curvature along its mode. DFT relaxations from its two sides gave the structures before and after it. Those could stop at 0.05 eV/Å, so either may be a shelf and no true minimum.", "top_above_the_reactants_eV": {"rev-vdW-DF2": 2.42, "r²SCAN+rVV10": 2.59, "optB88-vdW": 2.27, "RPBE": 2.47, "range": "0.32 eV, 13% of their mean size (0.32 eV without RPBE)"}, "reaction_energy_eV": {"rev-vdW-DF2": 1.74, "r²SCAN+rVV10": 1.83, "optB88-vdW": 1.65, "RPBE": 1.75, "range": "0.18 eV, 10% of their mean size (0.18 eV without RPBE)", "signs": "agree"}, "rates": {"about": "By transition-state theory, at kT/h over the highest in free energy of the top and the two sides, with no tunnelling, diffusion or count of equivalent paths. Where two fragments meet, a constant is per site, and is to be multiplied by both coverages. The adsorbate's atoms vibrate harmonically on a rigid slab, with imaginary modes and those under 50 cm⁻¹ raised to that, which understates the entropy of what is loosely bound.", "°C": [200, 300, 400], "forward": {"rev-vdW-DF2_zero_point_change_to_the_top_eV": -0.09, "rev-vdW-DF2_prefactor_over_the_top_at_300_°C_per_s": "6.5e+12", "log10_rate_constant_per_s": {"rev-vdW-DF2": [-12.1, -7.7, -4.6], "r²SCAN+rVV10": [-13.9, -9.2, -5.9], "optB88-vdW": [-10.5, -6.4, -3.5], "RPBE": [-12.6, -8.1, -5.0], "range": [3.4, 2.8, 2.4], "range_without_RPBE": [3.4, 2.8, 2.4]}}, "backward": {"rev-vdW-DF2_zero_point_change_to_the_top_eV": -0.03, "rev-vdW-DF2_prefactor_over_the_top_at_300_°C_per_s": "4.2e+12", "log10_rate_constant_per_s": {"rev-vdW-DF2": [5.7, 6.9, 7.8], "r²SCAN+rVV10": [4.9, 6.2, 7.2], "optB88-vdW": [6.4, 7.5, 8.3], "RPBE": [5.3, 6.6, 7.5], "range": [1.5, 1.3, 1.1], "range_without_RPBE": [1.5, 1.3, 1.1]}}}, "in_rev-vdW-DF2": {"apart": {"MoH2(Cp)*": "Mo to 4 Mo and 2 Si; H to 1 Mo (×2)", "MoH2*": "Mo to 3 Mo and 2 Si; H to 1 Si; H to 1 Mo", "(Cp)*": "C to 1 Mo; C to 1 Si"}, "along_the_path": {"before": {"eV_against_the_top_on_the_structures_mesh": -2.35, "parting_Mo1–C10_Å": 2.31, "bonded": "Mo to 2 Mo and 2 Si; H to 1 Mo (×2)"}, "top": {"eV_against_the_top_on_the_structures_mesh": 0.0, "parting_Mo1–C10_Å": 2.46, "bonded": "Mo to 2 Mo and 2 Si; C to 1 Si; H to 1 Mo (×2)"}, "after": {"eV_against_the_top_on_the_structures_mesh": -0.28, "parting_Mo1–C10_Å": 3.68, "bonded": "Mo to 2 Mo and 2 Si; C to 1 Mo; C to 1 Si; H to 1 Mo (×2)"}}, "at_the_top": {"bonds_to_the_slab_Å": {"Mo1–Si(s)": [2.42, 2.74], "Mo1–Mo(s)": [2.43, 2.66], "C6–Si(s)": [2.38], "H12–Mo(s)": [1.87], "H13–Mo(s)": [1.87]}, "own_bonds_Å": {"C2–C4": 1.38, "C4–C6": 1.46, "C6–C8": 1.42, "Mo1–C10": 2.46, "C2–C10": 1.46, "C8–C10": 1.42, "Mo1–H12": 1.85, "Mo1–H13": 1.89}, "bader_charge_e": -0.59, "bader_charges_e": {"Mo1": 0.52, "C2": -0.05, "C4": -0.07, "C6": -0.21, "C8": -0.02, "C10": -0.2}, "work_function_eV": {"clean": 4.7, "with_it": 4.28}, "d_band_centre_of_the_bonded_atoms_when_clean_eV": -0.28, "largest_move_of_a_slab_atom_Å": 0.15, "wavenumbers_cm-1": "77i 60 91 105 135 138 158 189 229 481 573 576 585 646 685 738 802 809 857 859 959 973 1025 1038 1040 1086 1204 1218 1295 1306 1326 1376 1425 1441 2906 3059 3073 3124 3133", "structure_Å": "Mo1 0.00 0.00 1.50; C2 -2.69 -1.73 2.67; H3 -3.39 -0.90 2.75; C4 -3.00 -3.04 2.38; H5 -4.01 -3.44 2.24; C6 -1.77 -3.83 2.35; H7 -1.73 -4.89 2.59; C8 -0.72 -2.94 2.70; H9 0.32 -3.24 2.87; C10 -1.25 -1.63 2.85; H11 -0.79 -0.89 3.54; H12 1.02 -1.54 1.33; H13 -0.24 1.87 1.43; Mo(s) 0.63 -1.27 -0.48; Mo(s) -0.23 1.81 -0.44; Si(s) -1.85 -0.38 -0.01; Si(s) 2.15 0.91 0.06; Si(s) -1.78 -4.60 0.10"}}, "run_times": ["a search for a fragment's poses with the learned potential PET-MAD (85 atoms): 630 s on 16 vCPUs (AMD EPYC).", "a search for a step's saddles with the learned potential PET-MAD (85 atoms): 2,616 s on 16 vCPUs (AMD EPYC).", "rev-vdW-DF2 search for a saddle and its ends in our DFT code, with the learned potential PET-MAD choosing the steps (85 atoms): 1,258 s on 16 vCPUs (AMD EPYC).", "rev-vdW-DF2 relaxation of a slab in our DFT code (72 atoms): 31 s on 16 vCPUs (AMD EPYC).", "rev-vdW-DF2 single point on a slab in our DFT code, with a search for lower electronic states, 3 runs (72 to 85 atoms): 19 to 316 s each on 16 vCPUs (AMD EPYC).", "r²SCAN+rVV10 single point on a slab in our DFT code, with a search for lower electronic states, 2 runs (72 to 85 atoms): 95 to 291 s each on 16 vCPUs (AMD EPYC, Intel Xeon).", "optB88-vdW single point on a slab in our DFT code, with a search for lower electronic states, 2 runs (72 to 85 atoms): 30 to 118 s each on 16 vCPUs (AMD EPYC, Intel Xeon).", "RPBE single point on a slab in our DFT code, with a search for lower electronic states, 2 runs (72 to 85 atoms): 39 to 153 s each on 16 vCPUs (AMD EPYC, Intel Xeon).", "searches for saddles and their ends with a learned potential, and not DFT (85 atoms): 32 s on one shared H100.", "rev-vdW-DF2 force constants of an adsorbate by finite differences in our DFT code, 3 runs (85 atoms): 367 to 489 s each on 16 vCPUs (AMD EPYC)."]}